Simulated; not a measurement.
{"material": "amorphous SiO₂/largely crystalline HfO₂ with an oxide layer of 50% Hg and 50% Sc", "family": "dipole layers between amorphous silica and largely crystalline hafnia", "design": {"dopant": "Sc", "codopant": "Hg", "share": 50}, "added_cations_1e14_per_cm2": {"Hg": 3.63, "Sc": 3.63}, "method": "Learned potentials made this structure. NEP89 quenched the two films, and PET-MAD relaxed them, and then, with every mass set to 25 u, melted the middle of the stack at 5000 K, held it at 3200 K for 4.5 ps, cooled it to 1400 K in 9 ps and then to 100 K, and relaxed it. r²SCAN at 500 eV (PAW, Γ point, dipole correction) then relaxed it for up to 12 steps, towards 0.12 eV/Å. Atoms tagged 0 stayed where the potentials put them, and those tagged 2 moved as one body. The undoped stacks' and crystalline oxides' values were calculated beforehand in the DFT code, with the same PAW files. A threshold shift is the vacuum step of a blank, which is the same stack with a layer of HfO₂, less this stack's.", "check_against_measurements": "This method missed its check: for six elements, differences between mean shifts were 0.32 V off, where 0.25 was allowed and predicting no change gives 0.44. That supports a large change's direction, and not its size. The other quantities are unchecked. No measured shift was compared for Hg. Measured with Sc alone, in other stacks: −0.05 V for a whole film of its oxide, with fixed charge taken out (Adachi et al., ECS Transactions 11(4), 157, 2007).", "limits": "There is no silicon channel, gate metal or fixed charge, and the layer was put at the interface by hand. The potentials have no explicit long-range electrostatics. PET-MAD's energies favour large dipoles more than r²SCAN's do, so it probably exaggerates differences between layers. The slab's free faces can set its gap. The melt's height is fixed by an assumed volume for each oxide, which the added thickness mostly repeats.", "note": "This is one small glass. Its step scatters from glass to glass by 0.6 to 1.2 V, depending on the layer, so only the mean of many is a prediction. A state's shares are as the DFT code divides it among the atoms, and another division would give other shares.", "zero_of_the_shifts": "The blank only adds HfO₂ to HfO₂, which should shift nothing, yet its vacuum step lies 0.26 ± 0.05 V from that of the stack with no layer, for an unknown cause. So the zero of these shifts is unsure by about that much, and those from the blank were mostly more negative than the measured ones.", "left_out_of_the_mean_because": "the gap was under 0.2 eV", "r2SCAN": {"vacuum_step_hafnia_less_silica_eV": -1.072, "slab_gap_eV": 0.035, "highest_filled_state_shares": {"Si": 0.01, "O": 0.82, "Hf": 0.03, "Hg": 0.14, "Sc": 0.0}, "lowest_empty_state_shares": {"Si": 0.0, "O": 0.89, "Hf": 0.03, "Hg": 0.07, "Sc": 0.01}, "threshold_shift_V": -0.533, "largest_force_left_eV_per_angstrom": 0.151, "dopants": {"Hg": {"effective_coordination_number": 2.26, "oxygen_bond_angstrom": 2.216, "share_of_its_oxygens_on_Si": 0.56, "share_of_its_oxygens_on_Hf": 0.56}, "Sc": {"effective_coordination_number": 5.2, "oxygen_bond_angstrom": 2.091, "share_of_its_oxygens_on_Si": 0.43, "share_of_its_oxygens_on_Hf": 0.67}}, "Si_O_Si_bridges": 41, "oxygens_on_one_Si": 14, "O_O_bonds": 0}, "structure_from_the_learned_potentials": {"cell_angstrom": [10.5, 10.5, 29.0], "elements": "Si Si O O Si O O Si O Si Si Si O O O O Si Si O O O O Si O O O O O Si O Si O O O O O Si O Si O Si O O O O O O O O O Si O Si Si Si Si O Si O O O O O Si Si O O O O O O Si O Hf O Hf O O O O O O O O O Hf O Hf Hf O O O O O O Hf Hf O Hf Hf O O O O O O Hf Hf O Hf Hf Hf O O Hf O Hf O O Hf O Hf O O Hf Hf O Hf O O O O O O Hf O O O O Hf O Hf O O O O Hg O Sc Sc Sc Sc Hg O Hg O O Hg O O O O", "tags": "011000010001101000101101010110100101011010111000000101110001111011010101222121111121211212211212111121122221112122212222222212112221112211221111111111111111111111", "positions_angstrom": [[4.136, 7.156, 6.39], [7.221, 9.886, 12.535], [7.693, 2.984, 11.296], [8.192, 3.64, 8.708], [0.783, 10.255, 6.042], [3.46, 0.611, 9.074], [5.888, 6.121, 8.608], [4.448, 5.224, 12.806], [10.328, 5.417, 7.987], [1.398, 2.364, 6.535], [1.23, 7.497, 5.961], [5.728, 2.926, 14.264], [8.766, 6.752, 12.199], [1.045, 3.868, 6.111], [2.949, 2.69, 10.484], [9.166, 0.664, 8.907], [3.33, 0.616, 7.466], [4.938, 7.411, 9.005], [9.401, 4.887, 10.768], [4.761, 0.127, 6.927], [5.489, 2.474, 10.117], [7.259, 5.412, 19.062], [5.347, 4.935, 7.586], [3.27, 0.108, 11.634], [4.253, 4.158, 8.495], [6.708, 0.505, 11.448], [7.31, 9.97, 7.143], [0.119, 8.471, 11.549], [9.139, 7.928, 11.09], [4.71, 5.647, 6.271], [8.763, 3.524, 10.215], [0.608, 2.029, 7.916], [0.932, 1.259, 5.406], [1.168, 0.672, 10.154], [3.703, 7.352, 7.948], [2.968, 4.787, 13.252], [5.804, 9.42, 7.211], [4.618, 4.684, 11.236], [9.69, 5.396, 12.28], [8.168, 1.87, 6.761], [0.033, 1.436, 9.307], [9.794, 10.191, 6.638], [5.951, 9.052, 13.093], [4.055, 9.411, 15.009], [2.438, 7.935, 12.409], [0.265, 6.257, 5.517], [1.03, 7.616, 7.59], [5.348, 8.243, 6.143], [2.071, 10.156, 7.06], [5.714, 8.797, 8.715], [7.937, 3.423, 7.134], [10.066, 2.58, 10.315], [8.584, 0.428, 7.385], [2.758, 1.044, 10.433], [4.284, 3.577, 10.072], [1.28, 7.3, 11.546], [6.418, 3.913, 6.958], [10.377, 4.962, 6.424], [2.784, 7.264, 5.533], [4.44, 7.525, 10.489], [8.066, 9.042, 11.392], [9.594, 4.342, 13.476], [5.538, 2.295, 12.781], [0.256, 6.779, 8.755], [0.496, 0.686, 16.979], [8.065, 10.444, 13.791], [2.973, 2.084, 6.837], [9.418, 7.451, 9.519], [0.846, 8.879, 5.191], [1.337, 6.716, 10.007], [8.918, 4.305, 6.18], [6.358, 2.059, 11.42], [3.543, 0.352, 23.745], [10.163, 7.35, 22.282], [6.029, 2.101, 21.982], [9.335, 5.695, 19.34], [6.026, 5.6, 21.989], [7.215, 2.615, 14.807], [8.759, 7.317, 17.95], [5.439, 4.52, 13.965], [4.42, 9.951, 17.891], [3.667, 6.404, 15.366], [0.778, 9.098, 21.99], [1.952, 4.42, 16.101], [0.775, 5.601, 21.995], [5.181, 7.782, 14.953], [7.372, 9.513, 19.068], [2.25, 2.101, 23.374], [4.109, 0.492, 16.238], [8.791, 3.849, 23.75], [8.752, 2.106, 21.786], [8.232, 1.229, 17.637], [7.078, 2.432, 19.419], [3.505, 2.108, 21.79], [9.792, 0.355, 20.137], [10.162, 3.85, 22.279], [3.415, 1.948, 19.691], [6.167, 4.638, 16.762], [7.97, 0.994, 15.624], [9.064, 2.047, 19.404], [6.028, 9.099, 21.986], [0.708, 6.035, 12.451], [2.256, 3.504, 19.277], [3.503, 9.098, 21.793], [3.541, 3.85, 23.748], [8.749, 5.599, 21.793], [2.249, 5.599, 23.378], [3.676, 9.237, 19.608], [4.661, 3.882, 20.233], [9.223, 9.078, 19.224], [2.248, 9.099, 23.377], [0.924, 3.985, 17.802], [8.791, 0.353, 23.74], [8.79, 7.35, 23.752], [7.498, 9.099, 23.374], [9.957, 7.442, 20.196], [10.166, 0.351, 22.273], [6.35, 3.849, 23.8], [3.5, 5.599, 21.792], [7.5, 2.101, 23.37], [3.54, 7.349, 23.747], [4.916, 0.351, 22.276], [6.352, 0.352, 23.8], [1.1, 3.849, 23.806], [3.085, 5.806, 19.62], [7.498, 5.599, 23.377], [7.26, 7.057, 15.203], [5.914, 3.874, 18.703], [1.103, 0.351, 23.8], [1.1, 7.352, 23.81], [6.35, 7.351, 23.802], [4.536, 2.47, 15.285], [6.207, 0.32, 16.265], [10.472, 9.784, 17.674], [4.912, 3.85, 22.274], [8.752, 9.096, 21.792], [5.51, 7.58, 16.932], [2.492, 7.75, 18.84], [0.778, 2.102, 21.986], [4.912, 7.348, 22.276], [9.872, 3.8, 20.08], [7.032, 6.467, 17.22], [4.079, 5.158, 18.072], [1.072, 5.676, 18.922], [2.378, 0.276, 19.668], [0.258, 1.991, 17.995], [9.238, 7.309, 15.113], [2.078, 0.681, 16.545], [6.315, 0.529, 18.44], [4.242, 8.665, 12.008], [4.164, 4.584, 16.171], [1.921, 5.781, 14.549], [10.459, 2.395, 13.435], [9.573, 4.67, 17.582], [1.457, 7.738, 17.119], [4.467, 7.313, 20.194], [4.947, 0.398, 20.194], [1.146, 0.144, 12.904], [10.055, 0.982, 15.657], [4.687, 2.181, 18.051], [4.825, 6.791, 13.05], [0.739, 7.402, 15.201]]}, "structure_after_r2SCAN": {"cell_angstrom": [10.5, 10.5, 29.0], "elements": "Si Si O O Si O O Si O Si Si Si O O O O Si Si O O O O Si O O O O O Si O Si O O O O O Si O Si O Si O O O O O O O O O Si O Si Si Si Si O Si O O O O O Si Si O O O O O O Si O Hf O Hf O O O O O O O O O Hf O Hf Hf O O O O O O Hf Hf O Hf Hf O O O O O O Hf Hf O Hf Hf Hf O O Hf O Hf O O Hf O Hf O O Hf Hf O Hf O O O O O O Hf O O O O Hf O Hf O O O O Hg O Sc Sc Sc Sc Hg O Hg O O Hg O O O O", "tags": "011000010001101000101101010110100101011010111000000101110001111011010101222121111121211212211212111121122221112122212222222212112221112211221111111111111111111111", "positions_angstrom": [[4.136, 7.156, 6.39], [7.127, 9.89, 12.367], [7.669, 3.136, 11.275], [8.192, 3.64, 8.708], [0.783, 10.255, 6.042], [3.46, 0.611, 9.074], [5.888, 6.121, 8.608], [4.366, 5.361, 12.682], [10.328, 5.417, 7.987], [1.398, 2.364, 6.535], [1.23, 7.497, 5.961], [5.651, 3.073, 14.058], [8.717, 6.649, 12.124], [1.045, 3.868, 6.111], [2.905, 2.731, 10.436], [9.166, 0.664, 8.907], [3.33, 0.616, 7.466], [4.938, 7.411, 9.005], [9.553, 4.87, 10.69], [4.761, 0.127, 6.927], [5.479, 2.535, 10.059], [6.995, 5.502, 18.681], [5.347, 4.935, 7.586], [3.36, 0.246, 11.604], [4.253, 4.158, 8.495], [6.855, 0.606, 11.315], [7.31, 9.97, 7.143], [-0.115, 8.54, 11.487], [8.985, 7.855, 11.001], [4.71, 5.647, 6.271], [8.798, 3.544, 10.195], [0.608, 2.029, 7.916], [0.932, 1.259, 5.406], [1.164, 0.656, 10.16], [3.703, 7.352, 7.948], [2.974, 4.874, 13.341], [5.804, 9.42, 7.211], [4.486, 4.767, 11.157], [9.771, 5.393, 12.2], [8.168, 1.87, 6.761], [0.033, 1.422, 9.308], [9.794, 10.191, 6.638], [5.76, 9.272, 12.974], [3.683, 9.707, 14.67], [2.288, 8.24, 12.317], [0.265, 6.257, 5.517], [1.03, 7.616, 7.59], [5.348, 8.243, 6.143], [2.071, 10.156, 7.06], [5.714, 8.797, 8.715], [7.937, 3.423, 7.134], [10.033, 2.526, 10.345], [8.584, 0.428, 7.385], [2.728, 1.092, 10.401], [4.243, 3.599, 10.038], [1.16, 7.531, 11.472], [6.418, 3.913, 6.958], [10.377, 4.962, 6.424], [2.784, 7.264, 5.533], [4.368, 7.513, 10.457], [7.778, 8.848, 11.28], [9.871, 4.367, 13.418], [5.492, 2.31, 12.644], [0.256, 6.779, 8.755], [0.291, 0.833, 16.74], [8.015, 10.347, 13.642], [2.973, 2.084, 6.837], [9.351, 7.384, 9.457], [0.846, 8.879, 5.191], [1.329, 6.861, 9.991], [8.918, 4.305, 6.18], [6.39, 2.132, 11.323], [3.3, 0.514, 23.354], [9.92, 7.512, 21.89], [5.786, 2.262, 21.59], [9.026, 5.854, 18.99], [5.784, 5.761, 21.597], [7.117, 2.724, 14.637], [8.486, 7.482, 17.627], [5.461, 4.659, 13.711], [4.176, 10.081, 17.526], [3.339, 6.72, 15.175], [0.534, 9.26, 21.598], [1.701, 4.572, 15.809], [0.532, 5.762, 21.604], [4.882, 8.058, 14.76], [7.064, 9.596, 18.804], [2.007, 2.263, 22.982], [3.892, 0.778, 15.968], [8.548, 4.011, 23.359], [8.509, 2.267, 21.395], [8.129, 1.221, 17.343], [6.838, 2.504, 18.883], [3.262, 2.269, 21.398], [9.566, 0.504, 19.78], [9.919, 4.012, 21.887], [3.127, 2.12, 19.321], [5.892, 4.831, 16.367], [7.801, 1.033, 15.31], [8.842, 2.202, 19.094], [5.784, 9.261, 21.595], [0.719, 6.196, 12.354], [2.001, 3.726, 18.969], [3.26, 9.26, 21.402], [3.298, 4.011, 23.357], [8.506, 5.761, 21.402], [2.006, 5.76, 22.987], [3.414, 9.388, 19.238], [4.442, 4.024, 19.83], [8.936, 9.222, 18.935], [2.006, 9.26, 22.985], [0.65, 4.148, 17.461], [8.548, 0.514, 23.349], [8.547, 7.512, 23.36], [7.255, 9.26, 22.983], [9.719, 7.584, 19.822], [9.923, 0.512, 21.882], [6.107, 4.01, 23.408], [3.257, 5.761, 21.4], [7.257, 2.263, 22.979], [3.297, 7.511, 23.355], [4.672, 0.512, 21.884], [6.109, 0.514, 23.408], [0.857, 4.01, 23.414], [2.863, 5.91, 19.248], [7.255, 5.76, 22.985], [6.967, 7.312, 14.9], [5.632, 4.02, 18.247], [0.86, 0.513, 23.408], [0.857, 7.514, 23.418], [6.107, 7.512, 23.411], [4.379, 2.67, 15.001], [5.994, 0.462, 15.969], [10.272, 9.912, 17.391], [4.669, 4.011, 21.883], [8.509, 9.258, 21.4], [5.265, 7.775, 16.698], [2.232, 7.874, 18.54], [0.535, 2.264, 21.595], [4.67, 7.51, 21.884], [9.638, 3.969, 19.708], [6.784, 6.639, 16.857], [3.838, 5.258, 17.68], [0.843, 5.857, 18.536], [2.12, 0.435, 19.264], [0.043, 2.146, 17.734], [8.952, 7.587, 14.744], [1.863, 0.898, 16.292], [6.032, 0.59, 18.142], [4.145, 8.797, 11.831], [3.87, 4.778, 15.711], [1.631, 5.969, 14.31], [10.834, 2.415, 13.41], [9.314, 4.824, 17.234], [1.157, 7.878, 16.838], [4.253, 7.458, 19.789], [4.674, 0.565, 19.809], [1.78, 0.192, 13.384], [9.873, 1.122, 15.402], [4.38, 2.287, 17.666], [4.659, 6.942, 12.952], [0.459, 7.614, 14.911]]}, "run_times": ["melt and quench of 2 cells with the learned potential PET-MAD, 64 runs (162 atoms): 2,800 to 8,957 s each on 4 vCPUs (AMD EPYC, Intel Xeon).", "r²SCAN relaxation, 122 runs (162 atoms): 133 to 1,452 s each on 16 vCPUs (AMD EPYC, Intel Xeon).", "HSE06 single point, 2 runs (162 atoms): 422 to 810 s each on 16 vCPUs (AMD EPYC, Intel Xeon)."]}